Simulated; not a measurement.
{"formula": "Nb2CAs", "space_group": "P6_3/mmc", "property": "the optical frequencies, with the atoms that move in each", "method": {"name": "lattice dynamics at Γ, starting from the crystal as relaxed in HSEsol", "program": "our DFT code", "run_in": "HSEsol", "as_run": ["Our DFT code calculated the vibrations at Γ from displacements in HSEsol, for the relaxed crystal. No second code here has checked a metal's vibrations in a hybrid."], "in_general": "The harmonic frequencies at the zone centre of the primitive cell are calculated in the ground state's own method and magnetic order, for a metal or an insulator. They leave out the longitudinal shift, anharmonicity and the rest of the zone, so they can't show that a crystal is stable. Against 15 or more crystals' measurements, r²SCAN's and HSE06's highest frequency was typically 2 or 3% off, more if soft. Our DFT code gives the force constants, or VASP the forces on displaced atoms, from which our own scripts take them. The scripts impose the crystal's symmetry and the acoustic sum rule, and find the modes."}, "caution": "Some of these results are doubtful; see the notes after them.", "values": {"lowest_optical_vibration_at_Γ_in_cm⁻¹": 121, "highest_vibration_at_Γ_without_the_longitudinal_shift_in_cm⁻¹": 646}, "structure": {"cell": {"a": 3.294, "c": 11.795}, "sites": [["Nb", "4f", "1/3", "2/3", 0.5944], ["C", "2a", 0, 0, 0], ["As", "2c", "1/3", "2/3", 0.25]], "relaxed_in": "HSEsol", "starting_structure": "a calculated one from the Materials Project"}, "notes_on_the_results": {"notes": ["Our DFT code calculated the vibrations at Γ from displacements in HSEsol, for the relaxed crystal. No second code here has checked a metal's vibrations in a hybrid.", "Optical vibrations at Γ in cm⁻¹, each with the element that has the largest share of its kinetic energy: 121 (×2, 94% Nb), 140 (×2, 66% As), 166 (96% Nb), 201 (60% As), 209 (×2, 100% Nb), 216 (×2, 73% As), 249 (×2, 66% Nb), 270 (71% As), 290 (100% Nb), 301 (60% Nb), 569 (96% C), 574 (96% C), 638 (×2, 94% C), 646 (×2, 94% C).", "Each element's frequency in cm⁻¹, if one of its atoms moved in every primitive cell, all in step, with the other atoms held, as a root mean square over sites and directions: Nb 215, C 603 and As 205. That leaves out the forces between an atom and its own copies, the nearest 3.3 Å away, so an atom that moved alone could be far faster. The root mean square of all the frequencies at Γ, with the three acoustic ones as zero, is 353 cm⁻¹."]}, "run_times": {"this_calculation": ["Our DFT code, HSEsol finite-difference Γ-point phonons with their ground state (8 atoms, 1,125 k-points): 17 min on 32 vCPUs (AMD EPYC).", "Our DFT code, r²SCAN single point with band energies (8 atoms, 576 k-points, bands at 184 k-points): 22 s on 4 vCPUs (Intel Xeon).", "Together these used 9.1 vCPU-hours."]}}